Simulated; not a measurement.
{"formula": "HfNbPd", "space_group": "P4/nmm", "property": "electric field gradients and quadrupole couplings", "method": {"name": "r²SCAN", "program": "our DFT code", "known_error": "In our tests on 74 crystals, 83 quadrupole couplings of various elements lay typically 10% from the measured ones, and within 25% four times in five, though small ones can be far off."}, "notes": ["The gradients are for atoms at rest. Vzz is the tensor's principal value of largest size. A coupling is the size of eQVzz/h, for the isotope's tabulated quadrupole moment Q (Stone, IAEA, INDC(NDS)-0833, 2021).", "Spin–orbit coupling is left out, which can move the gradients at and beside Hf. In our tests it moved some heavy elements' by next to nothing, and Bi's in Bi₂Se₃ by over half.", "The gradient at Pd is what is left of large parts that cancel. In our repeats of gradients over 0.3 × 10²¹ V/m² that passed our other checks, our DFT code's and VASP's sizes differed by over a quarter at 3 of 36 sites of Pd and 12 of 55 of Pt."], "caution": "Some of these results are doubtful; see the notes after them.", "values": {"sites": {"Hf": {"Vzz_1e21_V_per_m2": -3.23, "asymmetry": 0.0, "isotope": "177Hf", "quadrupole_coupling_size_MHz": 263, "highest_NQR_line_MHz": 56.4}, "Nb": {"Vzz_1e21_V_per_m2": 5.86, "asymmetry": 0.0, "Vzz_axis": "along c", "isotope": "93Nb", "quadrupole_coupling_size_MHz": 45.4, "highest_NQR_line_MHz": 7.56}, "Pd": {"Vzz_1e21_V_per_m2": -8.46, "asymmetry": 0.0, "isotope": "105Pd", "quadrupole_coupling_size_MHz": 135, "highest_NQR_line_MHz": 40.5}}}, "structure": {"origin_choice": 2, "cell": {"a": 3.415, "c": 9.313}, "sites": [["Hf", "2c", 0.25, 0.25, 0.2291], ["Nb", "2c", 0.25, 0.25, 0.5722], ["Pd", "2c", 0.25, 0.25, 0.9132]], "relaxed_in": "r²SCAN", "starting_structure": "a calculated one from the Alexandria database"}, "ground_state": {"method": "r²SCAN", "program": "our DFT code", "energy_above_hull_meV_per_atom": 15, "magnetic_order": "none"}, "notes_on_the_results": {"notes": ["By Löwdin's projections, Nb's d orbitals hold 4.42 electrons, and dxy + dx²−y² − (dxz + dyz)/2 − dz² is +0.09, with z along the axis of Vzz. These counts move charge from anions to cations, so they compare only between sites with like neighbours, and to about 0.03 electron. A positive imbalance makes Vzz more positive, but uneven p orbitals, which aren't counted, often outweigh it.", "At Hf and Pd, a coarser mesh of k-points may change the gradient by up to a quarter, or by 0.04 × 10²¹ V/m² where it is small."]}, "run_times": {"this_property": ["Our DFT code, r²SCAN single point with electric field gradients (6 atoms, 3,468 k-points): 9 s on 16 vCPUs (AMD EPYC).", "Our DFT code, r²SCAN single point with electric field gradients (6 atoms, 1,690 k-points): 23 s on 4 vCPUs (AMD EPYC).", "Our DFT code, r²SCAN single point (6 atoms, 800 k-points): 22 s on 4 vCPUs (AMD EPYC).", "Together these used 5.4 vCPU-minutes."]}}